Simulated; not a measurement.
{"formula": "Zr3Co5B2", "space_group": "P4/mbm", "property": "Bader charges", "method": {"name": "r²SCAN, with Bader's analysis of the density", "program": "our DFT code", "known_error": "In our tests on over 100 crystals, our DFT code's and VASP's mean charges of an element differed by 0.01 e in the median, and by about 0.3 e at most, in perchlorates, where our DFT code's match a calculation with all the electrons."}, "notes": ["Sites are numbered by element in the order of the structure's list, and are given only where an element's atoms differ by 0.05 e or more.", "A Bader charge is not an oxidation state: in a salt it's usually smaller, and in an alloy it also counts how the atoms share the space.", "Our own script averages the atoms' charges, and gives any maximum of the density on a bond between two like atoms of a non-metal or metalloid to those atoms.", "Electrons between the atoms, as in an electride, count as an atom's unless the density has a maximum there.", "The remaining notes are on the crystal's structure and ground state.", "r²SCAN puts the magnetic metals Cr, Fe and Co too low in energy beside many of their compounds, so one that has been made can seem unstable, most of all where that element is among its competing phases.", "r²SCAN can give a metal moments that are too large, or that the real one lacks, and can choose the wrong order."], "caution": "The crystal's structure or ground state is in some doubt; see the notes after the results.", "values": {"mean_charges_e": {"Zr": 1.53, "Co": -0.66, "B": -0.65}, "charges_of_unlike_sites_e": {"Zr1": 1.39, "Zr2": 1.6, "Co1": -0.37, "Co2": -0.73}, "mean_basin_volumes_Å3": {"Zr": 13.0, "Co": 13.6, "B": 8.9}}, "structure": {"cell": {"a": 9.022, "c": 3.068}, "sites": [["Zr", "2a", 0, 0, 0], ["Zr", "4g", 0.1747, 0.6747, 0], ["Co", "2c", 0, 0.5, 0.5], ["Co", "8j", 0.0686, 0.2312, 0.5], ["B", "4g", 0.3827, 0.8827, 0]], "relaxed_in": "r²SCAN", "starting_structure": "a guess, made by putting other elements into another crystal's structure, and relaxing or resizing it with learned potentials"}, "ground_state": {"method": "r²SCAN", "program": "our DFT code", "energy_above_hull_meV_per_atom": 64, "magnetic_order": "ferromagnetic", "kind_of_order_is_decided_in_this_method": false}, "notes_on_the_results": {"notes": ["The remaining notes are on the crystal's structure and ground state.", "The magnetic order is undecided, since the lowest states are too close to rank with confidence."]}, "run_times": {"this_property": ["Our DFT code, r²SCAN single point with Bader charges (20 atoms, 360 k-points, spin-polarised): 1.9 min on 16 vCPUs (AMD EPYC)."]}}